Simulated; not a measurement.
{"material": "an amorphous solid of 26.0% H, 37.7% N, 36.4% Si by atoms, at 2.3 g/cm³", "nominal_atomic_percent": {"H": 25.97, "N": 37.66, "Si": 36.36}, "how_its_cells_were_made": "Learned potentials (NEPs) cooled 6 melts of about 121 atoms (starting temperature 3800 to 4000 K) at 8.3 to 8.8 K/ps, at the stated density. Of several coolings of each, the amorphous one of lowest energy was annealed by the learned potential PET-MAD. The amorphous ones were 6 from the NEP fitted to PBEsol. VASP, in r²SCAN+rVV10 without spin, then relaxed each glass's atoms at 0 K. Springs hindered gas molecules from forming while it was hot. The density is an input. So fast a quench leaves far more dangling bonds than a real film has, and the composition may really crystallise or unmix.", "cell": "Number 1 of 6. One cell's values scatter about the glass's.", "atoms_in_the_cell": {"H": 32, "N": 46, "Si": 45}, "structure": {"method": "A learned potential's quench, last relaxed in r²SCAN+rVV10 by our DFT code.", "cubic_cell_side_angstrom": 11.189, "positions_angstrom": {"H": [[3.83, 1.65, 9.39], [1.97, 9.8, 5.75], [8.86, 7.03, 6.52], [8.73, 7.96, 8.38], [5.29, 9.58, 7.17], [4.76, 10.29, 4.99], [1.82, 3.47, 3.25], [5.11, 4.44, 4.13], [5.72, 1.72, 10.59], [0.6, 7.56, 2.0], [6.27, 0.19, 7.08], [6.92, 6.89, 10.39], [6.88, 8.39, 5.45], [10.99, 6.19, 7.97], [4.8, 1.45, 4.35], [6.19, 3.07, 7.62], [3.16, 5.47, 4.46], [2.8, 6.91, 2.25], [3.12, 0.61, 5.89], [2.95, 9.33, 7.12], [4.6, 8.44, 2.23], [3.13, 7.66, 5.49], [6.57, 7.87, 7.24], [5.42, 0.13, 2.36], [0.77, 5.27, 4.16], [2.54, 3.28, 6.27], [3.99, 3.62, 0.57], [6.17, 9.79, 3.87], [7.27, 1.62, 8.67], [7.52, 7.14, 1.44], [3.48, 2.1, 1.84], [6.27, 8.66, 9.23]], "N": [[9.21, 11.1, 3.71], [8.8, 3.48, 7.9], [9.77, 2.26, 1.83], [8.21, 2.52, 10.61], [5.13, 6.01, 1.26], [10.89, 1.51, 7.86], [0.21, 7.9, 6.17], [10.71, 10.7, 6.07], [1.45, 0.85, 9.99], [9.24, 1.99, 5.62], [5.8, 9.78, 0.29], [7.83, 0.07, 1.39], [6.72, 9.32, 3.14], [8.69, 10.69, 7.99], [2.88, 11.15, 3.33], [8.35, 9.47, 10.45], [3.57, 8.03, 11.12], [4.39, 7.48, 8.43], [0.34, 1.21, 4.03], [3.26, 5.46, 10.18], [3.85, 10.16, 9.37], [9.59, 4.11, 3.87], [1.1, 0.63, 1.67], [7.53, 2.21, 3.43], [0.36, 9.6, 3.79], [10.7, 7.46, 10.71], [9.16, 8.15, 4.22], [1.71, 7.69, 8.89], [10.6, 2.84, 10.2], [5.06, 5.98, 6.14], [1.17, 3.39, 2.47], [0.89, 9.47, 0.02], [7.68, 4.56, 1.9], [6.15, 4.35, 10.55], [2.1, 5.75, 6.86], [8.96, 5.2, 10.05], [10.81, 9.63, 8.73], [11.16, 3.94, 6.3], [1.51, 3.57, 8.7], [9.8, 9.25, 1.66], [6.7, 6.46, 3.74], [3.41, 11.09, 0.4], [10.15, 0.29, 11.17], [7.32, 4.23, 5.58], [10.52, 5.05, 1.21], [6.83, 5.53, 8.17]], "Si": [[7.14, 0.22, 8.29], [3.22, 7.09, 9.66], [7.37, 8.03, 4.12], [9.92, 7.13, 5.49], [8.48, 1.05, 2.65], [1.16, 4.82, 1.42], [9.02, 10.31, 0.55], [9.64, 1.91, 0.08], [2.95, 0.73, 1.78], [10.05, 2.75, 6.94], [6.05, 5.28, 4.87], [9.11, 9.27, 8.92], [4.14, 9.63, 11.0], [11.1, 8.33, 0.96], [0.63, 11.15, 0.05], [10.72, 4.95, 4.91], [6.43, 3.19, 2.3], [7.24, 4.06, 7.32], [9.34, 4.25, 2.15], [0.52, 8.57, 9.76], [0.57, 9.44, 5.53], [8.33, 3.14, 4.64], [6.39, 10.36, 1.79], [1.63, 4.58, 10.28], [0.22, 2.04, 2.53], [1.57, 4.1, 7.05], [9.14, 3.56, 9.58], [9.84, 9.48, 3.35], [6.61, 2.75, 0.01], [10.15, 0.69, 4.94], [7.25, 5.56, 9.87], [3.15, 0.47, 9.94], [3.37, 6.21, 5.73], [1.17, 11.03, 3.34], [10.52, 5.72, 10.74], [6.75, 6.01, 2.03], [0.62, 2.17, 9.18], [5.72, 6.72, 7.56], [3.93, 0.29, 4.69], [4.6, 4.86, 0.02], [0.99, 6.94, 7.46], [3.99, 7.31, 1.48], [10.35, 11.02, 7.71], [6.71, 9.83, 10.01], [4.13, 9.17, 7.96]]}}, "density": {"method": "It's an input.", "g_per_cm3": 2.3}, "pressure": {"method": "The static pressure at that density, in r²SCAN+rVV10 by our DFT code.", "known_error": "It was within 1.5 GPa of VASP's in 19 films. It depends on the quench, and isn't a prediction of a deposited film's stress.", "gpa": -1.1}, "thermal_conductivity": {"method": "Calculated by the harmonic theory of Allen and Feldman, in r²SCAN+rVV10 without spin, by our plane-wave PAW DFT code. That relaxed the cell's atoms again at its volume, to 0.003 eV/Å, and found its force constants by perturbation theory, at 500 eV and the k-point (¼, ¼, ¼). They were interpolated to 4×4×4 wavevectors, with the long-ranged forces of the Born charges. A mode's diffusivity sums its couplings to the others by the heat flux, and we gave that sum's delta function a Gaussian's standard deviation of 1.8 meV, which is four spacings of the lower half of the modes. The modes have Bose–Einstein statistics, and the structure is frozen at every temperature. Anharmonicity, the long free paths of sound waves, any electrons' heat and a film's interfaces are left out.", "known_error": "It failed its check, and can read far too low. For 17 films of silicon nitride, silicon and carbon at room temperature, it gave a median 0.7 of the measured value, and 0.4 to 1.0 for eight in ten. It told them apart no better than one constant does. Hydrogenated silicon came out at a third of the measured value, and a bulk diamond-like carbon at under a tenth. Three carbon films read 0.8 to 1.5 at room temperature, and 0.4 to 0.9 at 100 K.", "at_300_k_w_per_m_k": 0.821, "along_x_y_and_z_at_300_k_w_per_m_k": [0.74, 0.783, 0.941], "by_temperature_w_per_m_k": {"100 K": 0.342, "150 K": 0.515, "200 K": 0.645, "250 K": 0.745, "300 K": 0.821, "400 K": 0.928, "500 K": 0.995, "600 K": 1.04}}, "dielectric_response": {"method": "Perturbation theory in r²SCAN+rVV10 by our DFT code, on a shifted 2×2×2 mesh, with the ions' part from the harmonic modes at Γ. One soft mode can dominate that part in a cell.", "known_error": "These weren't checked against measurements, and defect levels in a quenched cell's gap can inflate them. In 16 cells the electronic constant was a median 7% above that of a method in VASP, and the static one 11%.", "electronic_dielectric_constant": 3.88, "static_dielectric_constant": 6.47, "mean_born_charges_e": {"H": -0.39, "N": -2.38, "Si": 2.71}}, "run_times": ["r²SCAN+rVV10 relaxation, perturbation theory with a field and Allen–Feldman sums in our DFT code (123 atoms): 795 s on 16 vCPUs (AMD EPYC)."]}